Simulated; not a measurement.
{"formula": "BaTeSe", "space_group": "Imm2", "property": "Bader charges", "method": {"name": "r²SCAN+rVV10, with Bader's analysis of the density", "program": "our DFT code", "known_error": "In our tests on over 100 crystals, our DFT code's and VASP's mean charges of an element differed by 0.01 e in the median, and by about 0.3 e at most, in perchlorates, where our DFT code's match a calculation with all the electrons."}, "notes": ["Sites are numbered by element in the order of the structure's list, and are given only where an element's atoms differ by 0.05 e or more.", "A Bader charge is not an oxidation state: in a salt it's usually smaller, and in an alloy it also counts how the atoms share the space.", "Our own script averages the atoms' charges, and gives any maximum of the density on a bond between two like atoms of a non-metal or metalloid to those atoms.", "Electrons between the atoms, as in an electride, count as an atom's unless the density has a maximum there.", "The values leave out spin–orbit coupling."], "values": {"mean_charges_e": {"Ba": 1.45, "Te": -0.43, "Se": -1.02}, "charges_of_unlike_sites_e": {"Te1": -1.09, "Te2": 0.22, "Se1": -1.11, "Se2": -0.93}, "mean_basin_volumes_Å3": {"Ba": 28.9, "Te": 40.9, "Se": 36.0}}, "structure": {"cell": {"a": 4.401, "b": 5.504, "c": 17.458}, "sites": [["Ba", "2a", 0, 0, 0], ["Ba", "2a", 0, 0, 0.2821], ["Te", "2a", 0, 0, 0.4767], ["Te", "2a", 0, 0, 0.6512], ["Se", "2a", 0, 0, 0.8092], ["Se", "2b", 0, 0.5, 0.6439]], "relaxed_in": "r²SCAN+rVV10", "starting_structure": "a calculated one from the Alexandria database"}, "ground_state": {"method": "r²SCAN+rVV10", "program": "our DFT code", "energy_above_hull_meV_per_atom": 101, "magnetic_order": "none"}, "run_times": {"this_property": ["Our DFT code, r²SCAN+rVV10 single point with Bader charges (6 atoms, 405 k-points): 41 s on 4 vCPUs (AMD EPYC)."]}}